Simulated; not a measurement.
{"formula": "Re2P", "space_group": "Pnma", "property": "the elastic constants, and the bulk, shear and Young's moduli, in a hybrid", "method": {"name": "small strains in a hybrid, starting from the crystal as relaxed in HSEsol", "program": "dft", "run_in": "HSEsol", "as_run": ["The DFT code strained the relaxed crystal in HSEsol. Its stresses are corrected for a coarse k-mesh by runs of r²SCAN. r²SCAN has next to no gap there, so a second coarse mesh checks that correction."], "in_general": "The crystal is strained slightly along each independent direction, in the hybrid that relaxed it and its own magnetic order. Each cell's atoms are relaxed on a coarse k-mesh, and r²SCAN's change of stress on a fine one corrects for that, except in a magnetic or correlated insulator, or where a strain nearly closes r²SCAN's gap. The moduli are Hill's means at 0 K. The DFT code relaxes the crystal and each strained cell's atoms, and gives the stresses. Our own scripts combine them and fit the constants.", "caveats": ["Those differ slightly, which adds to the error of any difference between the runs, and can by itself fail a check."]}, "structure": {"cell": {"a": 5.48, "b": 2.916, "c": 9.947}, "sites": [["Re", "4c", 0.1467, 0.25, 0.2137], ["Re", "4c", 0.1749, 0.25, 0.9354], ["P", "4c", 0.0987, 0.25, 0.6012]], "relaxed_in": "HSEsol", "starting_structure": "a measured one from the Crystallography Open Database"}, "values": {"bulk_modulus_in_GPa": 355, "shear_modulus_in_GPa": 223, "Young's_modulus_in_GPa": 554}, "notes_on_the_results": {"notes": ["The DFT code strained the relaxed crystal in HSEsol. Its stresses are corrected for a coarse k-mesh by runs of r²SCAN. r²SCAN has next to no gap there, so a second coarse mesh checks that correction.", "Elastic constants in GPa (atoms relaxed under strains of about 2%, x along a and y in the plane of a and b): C₁₁ = 755, C₁₂ = 234, C₁₃ = 227, C₂₂ = 592, C₂₃ = 185, C₃₃ = 584, C₄₄ = 254, C₅₅ = 228, C₆₆ = 213.", "A polycrystal, by Hill's mean: bulk modulus 355 GPa, shear modulus 223 GPa, Young's modulus 554 GPa, Poisson's ratio 0.24.", "With 120 k-points on the coarse mesh in place of 72, the bulk and shear moduli are 355 and 223 GPa, and single strains' stiffnesses move by up to 1%.", "Held at HSEsol's lattice and not its own, and with its atoms relaxed, r²SCAN gives a bulk modulus of 362 GPa and a shear modulus of 215 GPa."], "on_the_method": {"caveats": ["With 120 k-points on the coarse mesh in place of 72, the bulk and shear moduli are 355 and 223 GPa, and single strains' stiffnesses move by up to 1%."]}}, "run_times": {"this_calculation": ["r²SCAN relaxation in a fixed cell for the elastic constants, 7 runs (12 atoms, 1,320 k-points): from 58 s (6 steps) to 2.8 min (7 steps) on 16 vCPUs (AMD EPYC), summing to 12 min.", "HSEsol relaxation in a fixed cell for the elastic constants, 6 runs (12 atoms, 72 k-points): from 3.3 min (5 steps) to 6.8 min (6 steps) on 16 vCPUs (AMD EPYC), summing to 26 min.", "r²SCAN single point for the elastic constants, 12 runs (12 atoms): from 6 s (72 k-points) to 13 s (120 k-points) on 4 vCPUs (AMD EPYC), summing to 1.9 min.", "r²SCAN single point for the elastic constants, 6 runs (12 atoms, 1,320 k-points): 14 to 45 s each on 16 vCPUs, summing to 2.3 min.", "HSEsol single point for the elastic constants, 6 runs (12 atoms, 120 k-points): 91 s to 2.3 min each on 16 vCPUs, summing to 11 min.", "Together these used 14 vCPU-hours."]}}